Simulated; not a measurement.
{"material": "amorphous HfSiO₄", "defect": "holes trapped by the film itself, singly and as a closed-shell pair", "method": "These results are calculated by density functional theory, in the hybrid HSE06 unless a key names another functional. The film is modelled by 6 periodic cells, with no surface, which were chosen from 8 for a low energy, a wide gap and few dangling bonds. First the learned potential PET-MAD-S 1.6 quenched them from the melt at about 70 K/ps, with springs to keep hot anions from pairing. r²SCAN then aged each by keeping whichever of over 100 local disturbances lowered it, and r²SCAN+rVV10 relaxed it to zero stress. Plain r²SCAN then relaxed its atoms once more. Each site is one cell, with the deepest trap that was found in it at each charge. A pair can lie elsewhere than a single carrier, or switch several bonds, so U needn't be one trap's. Our plane-wave PAW DFT code relaxed each charge at fixed volume and spin, first in r²SCAN (500 eV) from distorted starts and from the neighbouring charges' structures, and then in HSE06 (450 eV) from the best of those, at Γ. Spin–orbit coupling and zero-point motion are left out. Charged cells have Kumagai and Oba's correction, and vertical levels that of Gake et al., both in our own code, with the film's dielectric constants from perturbation theory in r²SCAN, at Γ in one to three of its cells.", "known_error": "In our tests, mostly on vacancies, H and main-group guests in oxides and nitrides, a site's thermodynamic level in HSE06 moved by 0.05 eV in VASP at the same structures (root mean square), by 0.2 in a cell four times as large, and by 0.2 with 60% more starts, which moved a mean of six sites by 0.1. Most hardly moved, and a few by 1 eV or more. Those starts moved HSE06's vertical levels by 0.4 eV, and formation energies in both HSE06 and r²SCAN by 0.2, apart from two sites in Si₃N₄. Where we compared them, HSE06's gaps of such cells lay from about 1.5 eV under measured ones (SiO₂ and AlN) to about 1 over (Nb₂O₅), so whether a level near an edge is in a real film's gap isn't settled.", "check_against_measurements": "In HSE06, eleven vertical levels in amorphous oxides were 0.9 eV from measured absorption, photoemission and detrapping energies (root mean square), which misses our bar of 0.6, though an absorption also has the attraction that these leave out. The error in a change was 1.2 eV, against 2.1 for predicting none. HSE06's thermodynamic levels in two silicate glasses failed against redox potentials in melts: under 80% of pairs were in order, and changes were worse than predicting none. A melt compensates each charge and these cells don't, and the errors follow the defect's charge, by about 1 eV for each unit.", "definitions": "A level is the Fermi level at which two relaxed charges are equal in energy, whatever barrier lies between them. A vertical level keeps the atoms of its first charge, and has no attraction between electron and hole. Each method's edges are its own highest filled and lowest empty levels of the same cell with nothing added. They can be tail states, and they and the film's own traps can lie on the miscoordinated atoms that a fast quench leaves. U is the level at which a charge gains an electron less that at which it loses one. A carrier counts as spread if under about half of it lies in a sphere of 15 atoms' volume. So small a cell can't hold a shallow, hydrogen-like state. A state with no unpaired electron is spin-restricted. Each method has its own state of each charge, which is the lowest that it found, except that one with a spread carrier has to be 0.7 eV lower to count. Charges that weren't tried can be lower, as the film itself can trap further carriers. A bond is any contact within 0.45 Å of the covalent radii's sum that no third atom bridges at over 80°. An atom's spin or share is that in its Voronoi cell.", "charges_tried": ["+2", "+1", "0"], "site": "1 of 6", "the_host_cells_atoms_by_number_of_bonds_in_r2scan": {"Hf": {"5": 2, "6": 12, "7": 2, "8": 2}, "O": {"2": 36, "3": 31, "4": 5}, "Si": {"4": 17, "5": 1}}, "structure_before_relaxing_made_from_the_r2scan_host": {"lattice_angstrom": [[11.572, 0.355, 0.356], [0.357, 11.033, -0.283], [0.352, -0.285, 11.253]], "positions_angstrom": {"Hf1": [3.25, 3.2, 6.67], "Hf2": [8.77, 5.44, 6.01], "Hf3": [0.59, 6.2, 6.61], "Hf4": [2.67, 8.62, 6.15], "Hf5": [2.84, 6.57, 9.41], "Hf6": [0.67, 9.71, -0.12], "Hf7": [3.5, 2.41, 3.36], "Hf8": [0.32, 1.63, 1.77], "Hf9": [6.57, 3.13, 6.55], "Hf10": [3.47, 0.75, 0.31], "Hf11": [0.49, 3.52, 4.79], "Hf12": [5.27, 6.72, 6.67], "Hf13": [10.59, 7.65, 10.1], "Hf14": [1.68, 0.74, 9.2], "Hf15": [11.48, 4.37, 10.07], "Hf16": [1.31, 0.48, 5.88], "Hf17": [6.05, 4.79, 9.26], "Hf18": [9.54, 1.51, 6.75], "O19": [0.95, 11.45, 3.17], "O20": [2.25, 2.2, 5.0], "O21": [1.36, 9.3, 1.7], "O22": [9.23, 7.22, 6.86], "O23": [10.44, 0.63, 1.52], "O24": [2.72, 4.37, 1.02], "O25": [3.57, 7.61, -0.39], "O26": [12.03, 2.6, 9.55], "O27": [6.79, 7.86, 6.3], "O28": [2.51, 6.87, 7.48], "O29": [1.27, 7.74, 10.05], "O30": [8.77, 8.81, 4.76], "O31": [7.35, 1.3, 6.93], "O32": [4.82, 6.25, 8.56], "O33": [0.79, 5.78, 1.98], "O34": [4.19, 7.6, 5.08], "O35": [7.98, 6.93, 1.69], "O36": [8.7, 7.55, 10.51], "O37": [-0.24, 2.93, 3.08], "O38": [8.14, 6.01, 4.29], "O39": [10.87, 5.4, 5.78], "O40": [4.35, 8.7, 7.47], "O41": [11.38, 2.32, 6.17], "O42": [5.96, 10.83, 7.88], "O43": [2.33, 1.64, 7.45], "O44": [4.88, 3.63, 7.69], "O45": [1.59, -0.82, 7.57], "O46": [10.54, 9.04, 8.75], "O47": [7.94, 2.31, 10.97], "O48": [0.63, 8.27, 6.69], "O49": [7.37, 4.51, 2.29], "O50": [1.61, 0.21, 11.35], "O51": [9.88, 5.38, 2.55], "O52": [4.13, 5.16, 5.46], "O53": [1.75, 9.58, 4.54], "O54": [8.53, -0.8, 2.84], "O55": [9.13, 0.39, 5.13], "O56": [3.86, 10.68, 9.33], "O57": [8.26, 9.83, 7.06], "O58": [7.31, 3.33, 8.68], "O59": [2.26, 4.65, 9.83], "O60": [8.8, 3.46, 6.42], "O61": [4.78, 4.02, 10.45], "O62": [3.35, 6.24, 2.9], "O63": [3.01, 2.12, 10.37], "O64": [1.59, 4.37, 6.51], "O65": [11.44, 6.11, 8.83], "O66": [4.05, 9.95, 0.64], "O67": [9.31, 1.62, 8.73], "O68": [11.15, 5.99, 11.46], "O69": [11.04, 9.53, 3.81], "O70": [12.18, 10.65, 9.55], "O71": [4.76, 1.98, 5.74], "O72": [7.08, 1.96, 2.25], "O73": [11.33, 11.1, 6.94], "O74": [7.05, 5.64, 10.69], "O75": [2.15, 4.15, 3.54], "O76": [9.59, 4.01, 9.84], "O77": [5.38, 1.24, 0.36], "O78": [3.33, -0.32, 5.83], "O79": [6.33, 10.63, 5.29], "O80": [10.3, 9.41, 0.4], "O81": [6.86, 3.3, 4.59], "O82": [6.02, 8.14, 0.68], "O83": [4.99, 3.48, 2.77], "O84": [5.7, 8.91, 9.7], "O85": [4.37, 0.65, 3.6], "O86": [2.46, 1.77, 1.84], "O87": [7.9, 0.17, 0.53], "O88": [1.85, 6.72, 5.0], "O89": [11.48, 3.96, 0.87], "O90": [6.81, 5.27, 6.91], "Si91": [6.59, 3.31, 3.01], "Si92": [7.07, 10.86, 6.71], "Si93": [3.26, 3.67, 10.72], "Si94": [2.26, 5.2, 2.3], "Si95": [9.12, -0.37, 1.41], "Si96": [0.91, 9.81, 3.16], "Si97": [11.12, 5.43, 1.56], "Si98": [4.96, 9.76, 8.54], "Si99": [8.31, 8.41, 6.26], "Si100": [9.52, 10.05, 4.04], "Si101": [4.74, 8.7, -0.11], "Si102": [7.26, 7.19, 0.26], "Si103": [11.75, 9.94, 8.05], "Si104": [6.94, 1.49, 0.7], "Si105": [8.58, 2.77, 9.56], "Si106": [3.35, 6.29, 4.53], "Si107": [4.61, 0.39, 5.17], "Si108": [8.31, 5.74, 2.7]}}, "gap_in_hse06_ev": 5.88, "gap_in_r2scan_ev": 4.72, "levels": [{"charges": "+2/+1", "above_valence_edge_in_hse06_ev": 0.77, "below_conduction_edge_in_hse06_ev": 5.11, "above_valence_edge_in_r2scan_ev": -0.26}, {"charges": "+1/0", "above_valence_edge_in_hse06_ev": 0.83, "below_conduction_edge_in_hse06_ev": 5.05, "above_valence_edge_in_r2scan_ev": 0.1}, {"charges": "+2/0", "above_valence_edge_in_hse06_ev": 0.8, "below_conduction_edge_in_hse06_ev": 5.08, "above_valence_edge_in_r2scan_ev": -0.08}], "vertical_levels": [{"from_charge": "+2", "to_charge": "+1", "above_valence_edge_in_hse06_ev": 4.97, "below_conduction_edge_in_hse06_ev": 0.91}, {"from_charge": "+1", "to_charge": "0", "above_valence_edge_in_hse06_ev": 2.55, "below_conduction_edge_in_hse06_ev": 3.33}], "u_by_charge_in_hse06_ev": {"+1": 0.05}, "states_in_hse06": [{"charge": "+2", "unpaired_electrons": 0, "carriers": "bound", "lowest_of_the_charges_tried_at_fermi_levels": "below 0.77 eV", "correction_included_in_hse06_ev": 0.63, "new_bonds_between_anions": ["O46–O48 at 1.48 Å"], "trapped_pairs": [{"what": "two holes, in a new bond", "mainly_on": [{"atom": "O46", "bonds": "O at 1.48, Si at 1.75, Hf at 2.26 Å"}, {"atom": "O48", "bonds": "O at 1.48, Si at 1.75, Hf at 2.25 Å"}]}], "unpaired_electrons_tried_in_either_method": [0], "starts": {"HSE06": 2, "r²SCAN": 15}, "largest_force_ev_per_angstrom": 0.01, "relaxed_positions_of_atoms_that_moved_over_0.15_angstrom": {"Hf4": [2.86, 8.68, 6.11], "Hf13": [10.68, 7.52, 10.3], "O28": [2.31, 7.15, 7.53], "O45": [1.53, -0.96, 7.6], "O46": [10.66, 8.93, 8.53], "O48": [-0.02, 8.23, 7.05], "O49": [7.23, 4.6, 2.27], "O51": [9.78, 5.25, 2.53], "O53": [1.63, 9.52, 4.67], "Si103": [11.83, 10.16, 8.11]}}, {"charge": "+1", "unpaired_electrons": 1, "carriers": "bound", "lowest_of_the_charges_tried_at_fermi_levels": "above 0.77 eV and below 0.83 eV", "correction_included_in_hse06_ev": 0.16, "atoms_with_most_spin": [{"atom": "O46", "spin": 0.85, "bonds": "Si at 1.74, Hf at 2.20 Å"}], "other_minima": [{"uncorrected_energy_over_this_in_hse06_ev": 0.11, "unpaired_electrons": 1}, {"uncorrected_energy_over_this_in_hse06_ev": 0.15, "unpaired_electrons": 1}, {"uncorrected_energy_over_this_in_hse06_ev": 0.31, "unpaired_electrons": 1}, {"uncorrected_energy_over_this_in_hse06_ev": 0.59, "unpaired_electrons": 1}], "unpaired_electrons_tried_in_either_method": [1], "starts": {"HSE06": 6, "r²SCAN": 8}, "largest_force_ev_per_angstrom": 0.037, "relaxed_positions_of_atoms_that_moved_over_0.15_angstrom": {"Hf13": [10.66, 7.54, 10.25]}}, {"charge": "0", "unpaired_electrons": 0, "lowest_of_the_charges_tried_at_fermi_levels": "above 0.83 eV", "unpaired_electrons_tried_in_either_method": [0], "starts": {"HSE06": 2, "r²SCAN": 3}, "largest_force_ev_per_angstrom": 0.027}]}